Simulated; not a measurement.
{"formula": "CuCr2O4", "space_group": "I4_1/amd", "property": "orbital make-up of the electronic states", "method": {"name": "r²SCAN+U (U = 1 eV on Cr), with Löwdin's projections of the states", "program": "our DFT code", "known_error": "In our tests on eleven compounds of Cr to Ni, VASP's U, which acts on other orbitals than our DFT code's, gave the d states 1 to 9 points more of the valence edge, in one made the lowest empty state another band's, and moved the d states' centre up by up to 0.4 eV and the anion's p down by up to 0.6 in the five where those were compared, while another choice of orbitals often changes a share by 10 to 60% of itself."}, "notes": ["Our DFT code projects the states on free atoms' orbitals, made orthogonal by Löwdin's method, and our own script averages over energy, so counts and shares are approximate.", "A shell's centre is the mean energy of the middle 80% of its filled states, over all its element's atoms, and its marks are the means around their 10% and 90% points. Its count includes its share of the bonds, so a formally empty shell has one too.", "What a shell has below the lowest energy that is counted, as in the 2s bands of N, O and F, is left out, so its count can be short.", "Energies are from the valence-band top, and states are counted down to −12 eV. A shell may have gaps between its marks, so its centre is a mean and needn't be a level. Weight in a distant band can pull a mark far out, and the centre too.", "The U lowers the filled states of the shell that it acts on and raises the empty ones, so these figures depend on its size.", "The shares of the highest filled and the lowest empty state are means over any states that are degenerate with them. Those within 0.3 eV can differ, since a flatter band nearby can outweigh that state.", "The rest of the states lies in shells that aren't named, such as most elements' outer s, or in no orbital, as between the atoms. Most metals' empty p shells aren't projected on, so their neighbours' counts and shares take in part of that weight.", "The remaining notes are on the crystal's structure and ground state.", "r²SCAN binds monovalent Cu in oxides too weakly against divalent Cu and the metal, by about 0.1 eV for each Cu atom in our test against measurement. So it makes Cu₂O unstable against CuO and Cu, though the real one is stable.", "r²SCAN+U can choose the wrong magnetic order, or give one to a crystal that really has none."], "caution": "The crystal's structure or ground state is in some doubt; see the notes after the results.", "structure": {"origin_choice": 2, "cell": {"a": 6.034, "c": 7.817}, "sites": [["Cu", "4a", 0, 0.75, 0.125], ["Cr", "8d", 0, 0, 0.5], ["O", "16h", 0, 0.0357, 0.2483]], "relaxed_in": "r²SCAN+U (U = 1 eV on Cr)", "starting_structure": "a measured one from the Crystallography Open Database"}, "values": {"filled_shells": {"Cu 3d": {"electrons_per_atom": 9.3, "centre_eV": -2.16, "lower_mark_eV": -4.9, "upper_mark_eV": -0.8}, "Cr 3d": {"electrons_per_atom": 4.1, "centre_eV": -2.71, "lower_mark_eV": -6.0, "upper_mark_eV": -0.6}, "O 2p": {"electrons_per_atom": 5.0, "centre_eV": -4.3, "lower_mark_eV": -6.2, "upper_mark_eV": -1.5}}, "shares_within_0.3_eV_of_the_valence_band_top_percent": {"O 2p": 36, "Cr 3d": 33, "Cu 3d": 27, "the rest": 4}, "shares_within_0.3_eV_of_the_conduction_band_bottom_percent": {"Cu 3d": 59, "O 2p": 23, "Cr 3d": 13, "the rest": 5}, "shares_of_the_highest_filled_state_percent": {"O 2p": 39, "Cr 3d": 34, "Cu 3d": 24, "the rest": 4}, "shares_of_the_lowest_empty_state_percent": {"Cu 3d": 62, "Cr 3d": 17, "O 2p": 13, "the rest": 8}, "other_spins_edge_below_the_valence_band_top_eV": 0.71, "other_spins_edge_above_the_conduction_band_bottom_eV": 2.19, "top_and_bottom_have_opposite_spins": false}, "ground_state": {"method": "r²SCAN+U", "program": "our DFT code", "energy_above_hull_meV_per_atom": 15, "magnetic_order": "ferrimagnetic"}, "notes_on_the_results": {"notes": ["The remaining notes are on the crystal's structure and ground state.", "The gap depends on the magnetic order: on the k-points of the final runs in r²SCAN+U, an order with opposed spins at +4.4 meV per Cu or Cr atom has a gap about 0.4 eV wider than the given order's.", "The electrons with a U may settle in several states, and this is the lowest that a search found in this cell.", "The crystal has moments on Cu, which has no U, and in our tests on such compounds so narrow a gap in r²SCAN+U was typically a seventh of HSE06's."]}, "run_times": {"this_property": ["Our DFT code, r²SCAN+U single point with density of states (14 atoms, 7×7×7 k-mesh, 13×13×13 k-mesh for the density of states, spin-polarised): 29 s on 16 vCPUs (AMD EPYC)."]}}